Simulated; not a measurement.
{"material": "amorphous Sb₄₇Se₅₃", "family": "infrared chalcogenide glasses", "design": {"base": "Se", "second": "Sb", "second_percent": 47, "third": null, "third_percent": 0, "fourth": null, "fourth_percent": 0}, "nominal_atomic_percent": {"Sb": 47.0, "Se": 53.0}, "method": "One cell of this glass, which learned potentials quenched from the melt and DFT then relaxed. One cell's values scatter about the glass's. The melts were cooled under a load, which was chosen to bring six trial glasses near their measured densities. So fast a quench leaves more disorder than a real glass has, and the composition may really crystallise or unmix. VASP then calculated the cells in r²SCAN+rVV10 at one k-point, without spin. A cell counts as relaxed if no force is over 0.15 eV/Å. A learned potential proposes how the ions follow a strain or a field, and directions in which it slides are pinned. That can leave one cell's modulus a fifth too high. The moduli are Voigt's averages, an upper bound. Neighbours are counted within 0.4 Å of the sum of their covalent radii but not across four-membered rings, and their means are over the atoms. The mean bond length averages each kind of bond's median. The formation energy is from the elements' crystals and molecules, whose runs had their own cutoff and k-meshes, with no correction. The electrons' responses are plain r²SCAN's. The spectrum is of independent electrons on a finer mesh, with the empty bands raised by HSE06's shift. Tauc's line is fitted where α is 100,000 to 400,000 per cm. The index is at 1550 nm, from that spectrum alone. The index leaves out the defects' absorption, below the Tauc gap or under 0.25 eV in r²SCAN. A nearly gapless cell's index can be a fifth from the others'.", "check_against_measurements": {"summary": "Against measurements on chalcogenide films and glasses, this method's mean error, and its root-mean-square error in a change, were: density 3% low and 4% (32 cases, and 1 with no value); Young's modulus 14% low and 20% (32 cases); index 7% high and 11% (18 cases); dielectric constant κ 4% high and 24% (8 cases, and 2 with no value); Tauc gap 22% low and 29% (27 cases). Over amorphous materials of all sorts, they were 1% high and 2% for 50 bond lengths, and 1% high and 13% for 53 coordination numbers. Between like materials the Tauc gap did no better than predicting no change. There were too few cases to judge dielectric constant κ. No formation energy or thermal conductivity was compared.", "properties": {"density": {"bar": "met", "least_change_taken_as_resolved": "10%"}, "Young's modulus": {"bar": "missed, with an error in a change of 20%, against a bar of 13% and 44% for predicting no change", "least_change_taken_as_resolved": "22%"}, "refractive index": {"bar": "missed, with an error in a change of 11%, against a bar of 3.5% and 22% for predicting no change", "least_change_taken_as_resolved": "13%"}, "mean bond length": {"bar": "missed, with an error in a change of 2.7% among films, against a bar of 2% and 22% for predicting no change", "least_change_taken_as_resolved": "4%"}, "mean coordination number": {"bar": "missed, with an error in a change of 13% (15% among films), against a bar of 10% and 69% for predicting no change", "least_change_taken_as_resolved": "17%"}}, "failed": {"Tauc gap, between like materials": "an error in a change of 29%, against a bar of 9% and 24% for predicting no change"}}, "atoms_in_the_cell": {"Sb": 48, "Se": 54}, "density_g_per_cm3": 5.324, "youngs_modulus_gpa": 21.843, "mean_coordination": 2.588, "mean_bond_length_angstrom": 2.681, "formation_energy_ev_per_atom": -0.15, "static_dielectric_constant": 28.173, "refractive_index": 3.565, "tauc_gap_ev": 1.187, "bulk_modulus_gpa": 17.732, "shear_modulus_gpa": 8.436, "electronic_dielectric_constant": 11.762, "hse06_gap_between_levels_at_gamma_ev": 1.114, "failures": [], "structure_from_the_learned_potential": {"cubic_cell_side_angstrom": 14.447, "positions_angstrom": {"Sb": [[1.508, 7.384, 1.888], [6.985, 9.359, 9.953], [4.239, 8.487, 10.021], [2.821, 5.869, 12.753], [4.106, 10.067, 12.469], [5.405, 6.122, 11.396], [4.453, 0.276, 14.018], [6.623, 3.202, 12.023], [4.778, 2.449, 1.394], [13.247, 12.081, 9.869], [5.966, 6.068, 6.901], [9.951, 6.626, 13.096], [9.616, 6.691, 7.26], [12.368, 9.099, 0.447], [7.695, 12.604, 8.747], [12.593, 4.03, 11.518], [9.844, 1.241, 10.525], [1.021, 5.21, 9.436], [12.392, 5.668, 2.033], [1.253, 10.703, 12.587], [3.604, 8.042, 3.921], [11.337, 0.165, 7.229], [12.981, 8.043, 10.777], [6.193, 12.538, 1.758], [12.383, 11.093, 4.568], [10.32, 1.688, 14.309], [4.333, 2.06, 9.272], [10.073, 3.018, 4.269], [13.961, 0.174, 11.256], [2.11, 12.56, 1.892], [6.033, 8.933, 2.796], [12.801, 13.2, 1.077], [1.84, 11.322, 6.239], [13.608, 3.015, 1.962], [6.846, 3.269, 6.385], [4.244, 0.165, 5.182], [8.35, 14.051, 4.457], [2.901, 13.236, 9.969], [3.086, 5.075, 1.163], [9.759, 10.569, 11.982], [0.494, 1.247, 6.104], [7.407, 0.261, 14.054], [3.515, 8.992, 6.81], [2.051, 4.415, 5.401], [6.173, 6.54, 1.166], [10.397, 9.504, 7.433], [13.684, 7.615, 5.913], [8.687, 6.32, 2.706]], "Se": [[1.619, 7.216, 7.078], [12.535, 5.836, 9.434], [7.145, 0.595, 11.511], [5.959, 1.318, 3.394], [11.397, 11.202, 2.114], [4.613, 5.662, 4.182], [10.085, 4.887, 0.863], [13.343, 12.976, 7.442], [0.032, 9.477, 4.268], [9.788, 8.663, 0.264], [0.423, 5.812, 3.766], [1.494, 13.275, 12.735], [7.777, 12.146, 14.214], [12.489, 1.032, 5.07], [7.687, 11.652, 3.674], [10.124, 12.084, 9.84], [10.86, 0.208, 2.003], [7.733, 4.072, 3.534], [3.763, 4.627, 9.287], [4.783, 10.474, 1.14], [12.242, 10.86, 12.913], [10.748, 9.088, 4.841], [6.987, 7.462, 13.247], [3.228, 11.418, 3.994], [9.493, 3.145, 6.79], [0.756, 3.703, 11.543], [1.387, 7.403, 10.92], [12.368, 2.09, 9.71], [12.726, 6.755, 13.203], [3.743, 12.775, 7.436], [7.763, 7.387, 5.508], [6.209, 11.866, 10.736], [4.022, 2.308, 12.392], [6.948, 3.398, 0.196], [6.87, 2.611, 8.972], [13.012, 9.246, 7.956], [10.701, 14.232, 12.537], [9.523, 3.486, 11.784], [0.006, 13.537, 3.111], [1.654, 2.222, 3.93], [3.35, 8.072, 14.042], [9.906, 12.709, 6.1], [3.835, 2.34, 6.644], [1.307, 11.173, 9.588], [11.429, 5.219, 4.447], [1.295, 3.269, 0.536], [0.835, 10.58, 0.872], [12.871, 2.215, 14.003], [1.289, 0.722, 9.404], [14.429, 3.622, 6.978], [7.211, 10.343, 7.533], [6.563, 14.232, 6.351], [10.268, 8.332, 10.709], [7.696, 6.545, 9.034]]}}, "structure_relaxed_by_dft": {"cubic_cell_side_angstrom": 14.664, "positions_angstrom": {"Sb": [[1.356, 7.004, 2.114], [7.158, 9.54, 10.324], [4.494, 8.409, 10.378], [3.233, 5.837, 13.124], [4.154, 10.017, 12.806], [5.849, 6.329, 11.892], [4.814, 14.431, 13.87], [6.511, 2.971, 11.965], [4.388, 2.104, 0.858], [13.41, 12.373, 10.04], [6.293, 5.994, 7.213], [9.876, 6.798, 13.364], [9.935, 6.868, 7.344], [12.52, 9.225, 0.27], [7.708, 12.785, 9.015], [12.954, 4.114, 11.604], [10.124, 1.351, 10.713], [1.414, 5.01, 9.638], [12.134, 5.992, 1.954], [1.301, 10.775, 12.824], [3.503, 8.526, 4.123], [11.427, 0.265, 7.387], [13.113, 8.164, 10.875], [6.61, 12.778, 1.754], [12.524, 11.279, 4.595], [10.714, 1.823, 14.465], [4.453, 1.922, 8.862], [10.211, 3.128, 4.237], [14.316, 0.221, 11.388], [2.12, 12.704, 1.931], [6.064, 9.238, 3.124], [13.015, 13.316, 1.11], [1.763, 11.676, 6.221], [13.667, 3.535, 1.942], [7.131, 3.254, 6.356], [4.261, 0.493, 4.867], [8.456, 14.331, 4.548], [2.875, 13.27, 9.979], [3.274, 4.942, 2.389], [9.885, 10.704, 12.102], [0.328, 1.123, 6.099], [7.695, 0.268, 14.161], [3.284, 9.295, 6.908], [1.86, 4.37, 5.05], [6.087, 6.766, 1.634], [10.526, 9.745, 7.62], [13.807, 7.837, 6.207], [8.696, 6.614, 3.029]], "Se": [[1.53, 7.394, 7.251], [12.998, 5.931, 9.531], [7.505, 0.507, 11.592], [5.797, 1.542, 3.012], [11.598, 11.326, 2.127], [4.885, 6.25, 4.397], [9.885, 5.129, 0.838], [13.38, 13.194, 7.59], [14.596, 9.619, 4.439], [9.914, 8.912, 0.229], [14.538, 5.843, 3.972], [1.472, 13.362, 12.908], [8.266, 12.41, 14.449], [12.529, 0.919, 5.129], [8.03, 11.886, 3.685], [10.155, 12.388, 10.063], [11.202, 0.271, 1.944], [7.856, 4.213, 3.579], [4.073, 4.408, 9.595], [5.111, 10.739, 1.253], [12.397, 11.018, 13.005], [10.862, 9.312, 5.005], [7.042, 7.735, 13.784], [3.301, 11.679, 4.061], [9.774, 3.131, 6.811], [0.864, 3.537, 11.709], [1.804, 7.035, 11.315], [12.653, 2.163, 9.851], [12.705, 6.883, 13.372], [3.713, 13.016, 7.458], [7.921, 7.47, 5.707], [6.333, 11.928, 11.063], [4.133, 1.644, 12.168], [6.51, 3.369, 14.601], [7.043, 2.313, 8.864], [13.151, 9.512, 8.19], [11.054, 14.57, 12.716], [9.677, 3.487, 12.062], [14.639, 13.491, 3.206], [1.413, 2.098, 3.852], [3.352, 8.079, 14.428], [9.856, 13.059, 6.343], [4.109, 2.72, 6.349], [1.154, 11.296, 9.71], [11.326, 5.438, 4.411], [0.996, 4.668, 0.653], [1.052, 10.621, 0.863], [13.268, 2.42, 14.224], [1.351, 0.612, 9.434], [0.065, 3.481, 7.033], [7.348, 10.46, 7.869], [6.401, 14.292, 6.114], [10.527, 8.51, 10.704], [8.109, 6.399, 9.148]]}}, "run_times": ["melt and quench on a learned NEP in LAMMPS, and an anneal on PET-MAD-S 1.6, 6 runs (98 to 102 atoms): 684 to 1,427 s each on 4 vCPUs (AMD EPYC, Intel Xeon).", "r²SCAN+rVV10 relaxation in VASP, 5 runs (98 to 102 atoms): 495 to 1,162 s each on 16 vCPUs (AMD EPYC, Intel Xeon).", "r²SCAN response to a field in VASP, 3 runs (98 to 102 atoms): 1,680 to 2,745 s each on 16 vCPUs (AMD EPYC).", "r²SCAN+rVV10 force constants in VASP, 3 runs (98 to 102 atoms): 375 to 525 s each on 16 vCPUs (AMD EPYC, Intel Xeon).", "r²SCAN+rVV10 elastic constants in VASP, 5 runs (98 to 102 atoms): 613 to 961 s each on 16 vCPUs (AMD EPYC, Intel Xeon).", "HSE06 levels in VASP, 3 runs (98 to 102 atoms): 153 to 184 s each on 16 vCPUs (AMD EPYC, Intel Xeon).", "r²SCAN optical spectrum in VASP, 3 runs (98 to 102 atoms): 559 to 777 s each on 16 vCPUs (AMD EPYC)."]}